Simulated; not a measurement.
{"formula": "AgNi2RuO6", "space_group": "R3", "property": "electronic permittivity and Born charges", "method": {"name": "HSE06 perturbation theory, with the ions held, on the structure from r²SCAN+U (U = 2.4 eV on Ni), in its magnetic order", "program": "dft", "known_error": "In our tests of HSE06 on 15 magnetic insulators, beside four in which it gave no value or didn't finish, the electronic permittivity was typically 6% from the measured one, and no crystal's mean error was much over 10%, except in two compounds of Eu, whose values were 20 and 51% too high, but no tested crystal had a moment on a 4d or 5d metal."}, "notes": ["The indices and the reflectance, at normal incidence, hold well below the gap and above the vibrations, and the polarisability is by Clausius and Mossotti's relation. A single permittivity is a mean over directions, and the single index and the reflectance follow from the mean electronic permittivity. The principal indices are listed lowest first, and the birefringence is their spread.", "Tensors have x along a and y in the plane of a and b, and a Born tensor is that of the atom at its site's listed position, with a row for each direction of the field. An element's sites are numbered in the structure's order.", "The structure's stability wasn't tested in HSE06.", "The remaining notes are on the crystal's structure and ground state.", "r²SCAN+U can choose the wrong magnetic order, or give one to a crystal that really has none."], "caution": "Some of these results are doubtful; see the notes after them.", "values": {"electronic_permittivity": 17.7, "refractive_index": 4.21, "principal_refractive_indices": [4.197, 4.197, 4.234], "birefringence": 0.037, "reflectance_below_the_gap": 0.38, "electronic_polarisability_Å3_per_formula_unit": 21.6, "electronic_permittivity_tensor": [[17.6, 0, 0], [0, 17.6, 0], [0, 0, 17.9]], "born_charges_e": [{"site": "Ag", "mean": 4.08, "tensor": [[3.65, 0.46, 0], [-0.46, 3.65, 0], [0, 0, 4.93]]}, {"site": "Ni1", "mean": 2.35, "tensor": [[2.25, 0.54, 0], [-0.54, 2.25, 0], [0, 0, 2.53]]}, {"site": "Ni2", "mean": 2.04, "tensor": [[2.02, -0.74, 0], [0.74, 2.02, 0], [0, 0, 2.09]]}, {"site": "Ru", "mean": 7.32, "tensor": [[7.09, -5.66, 0], [5.66, 7.09, 0], [0, 0, 7.77]]}, {"site": "O1", "mean": -3.16, "tensor": [[-4.6, -0.54, 2.06], [-2.51, -1.92, 0.99], [2.54, 0.18, -2.97]]}, {"site": "O2", "mean": -2.1, "tensor": [[-2.89, 1.22, 1.06], [-0.42, -0.6, 0.68], [1.29, 0.05, -2.8]]}]}, "structure": {"cell": {"a": 5.136, "c": 14.003}, "sites": [["Ag", "3a", 0, 0, 0], ["Ni", "3a", 0, 0, 0.2038], ["Ni", "3a", 0, 0, 0.7073], ["Ru", "3a", 0, 0, 0.5067], ["O", "9b", 0.0023, 0.3485, 0.7778], ["O", "9b", 0.0597, 0.6915, 0.2689]], "relaxed_in": "r²SCAN+U (U = 2.4 eV on Ni)", "starting_structure": "a calculated one from the Alexandria database"}, "ground_state": {"method": "r²SCAN+U", "program": "dft", "energy_above_hull_meV_per_atom": 54, "magnetic_order": "ferrimagnetic"}, "notes_on_the_results": {"notes": ["For one entry of the Born tensor of the site Ru, r²SCAN+U gives 4.82 e and HSE06 gives 7.09 e. So large a difference is rare in our runs, and either calculation's Born charges may be far off, as may any figure that rests on them.", "Where the gap without exact exchange is narrow or closed, as it is here, HSE06's electronic permittivity can be far off.", "In HSE06, a Born tensor on Ru differs from its transpose by over 8 e, as in very few of our runs. So the electrons may be near an instability, and these values far off.", "The remaining notes are on the crystal's structure and ground state.", "The crystal has moments on Ag and Ru, which have no U, and in our tests on such compounds the gap in r²SCAN+U was typically a third of HSE06's.", "The ground state leaves out spin–orbit coupling, which is strong on Ru, and can change or remove the moments, and with them the order and any gap."]}, "run_times": {"this_property": ["HSE06 single point (10 atoms, 98 k-points, spin-polarised): 65 s on 16 vCPUs (AMD EPYC).", "HSE06 DFPT permittivity and Born charges with their ground state (10 atoms, 98 k-points, further k-points of its own for the field's response, spin-polarised): 3.9 min on 32 vCPUs (Intel Xeon).", "Together these used 2.4 vCPU-hours."]}}